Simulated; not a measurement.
{"formula": "WB4", "space_group": "P6_3/mmc", "property": "the elastic constants, and the bulk, shear and Young's moduli, in a hybrid", "method": {"name": "small strains in a hybrid, starting from the crystal as relaxed in B3LYP", "program": "dft", "run_in": "B3LYP", "as_run": ["The DFT code strained the relaxed crystal in B3LYP. Its stresses are corrected for a coarse k-mesh by runs of r²SCAN. r²SCAN has next to no gap there, so a second coarse mesh checks that correction. With unscreened exchange a metal's shear constants may be further off."], "by_quantity": ["bulk modulus: B3LYP, Hill's mean"], "in_general": "The crystal is strained slightly along each independent direction, in the hybrid that relaxed it and its own magnetic order. Each cell's atoms are relaxed on a coarse k-mesh, and r²SCAN's change of stress on a fine one corrects for that, except in a magnetic or correlated insulator, or where a strain nearly closes r²SCAN's gap. The moduli are Hill's means at 0 K. The DFT code relaxes the crystal and each strained cell's atoms, and gives the stresses. Our own scripts combine them and fit the constants.", "caveats": ["Those differ slightly, which adds to the error of any difference between the runs, and can by itself fail a check.", "Two compounds called WB₄ have this group. This is the stoichiometric one, made under high pressure, and a model of the usual one, which is about WB₄.₂, is calculated apart."]}, "caution": "Some of these results are doubtful; see the notes after them.", "values": {"bulk_modulus_in_GPa": 293, "shear_modulus_in_GPa": 202, "Young's_modulus_in_GPa": 493}, "structure": {"cell": {"a": 2.97, "c": 10.957}, "sites": [["W", "2c", "1/3", "2/3", 0.25], ["B", "4f", "1/3", "2/3", 0.0463], ["B", "4f", "1/3", "2/3", 0.6104]], "relaxed_in": "B3LYP", "starting_structure": "a calculated one from the Open Quantum Materials Database"}, "notes_on_the_results": {"notes": ["The DFT code strained the relaxed crystal in B3LYP. Its stresses are corrected for a coarse k-mesh by runs of r²SCAN. r²SCAN has next to no gap there, so a second coarse mesh checks that correction. With unscreened exchange a metal's shear constants may be further off.", "Elastic constants in GPa (atoms relaxed under strains of about 2%, x along a and y in the plane of a and b): C₁₁ = 551, C₁₂ = 114, C₁₃ = 100, C₃₃ = 990, C₄₄ = 137.", "A polycrystal, by Hill's mean: bulk modulus 293 GPa, shear modulus 202 GPa, Young's modulus 493 GPa, Poisson's ratio 0.22.", "With 300 k-points on the coarse mesh in place of 243, the bulk and shear moduli are 294 and 203 GPa, and single strains' stiffnesses move by up to 4%.", "Held at B3LYP's lattice and not its own, and with its atoms relaxed, r²SCAN gives a bulk modulus of 290 GPa and a shear modulus of 221 GPa."], "on_the_method": {"caveats": ["With 300 k-points on the coarse mesh in place of 243, the bulk and shear moduli are 294 and 203 GPa, and single strains' stiffnesses move by up to 4%."]}}, "run_times": {"this_calculation": ["r²SCAN relaxation in a fixed cell for the elastic constants, 5 runs (10 atoms, 2,166 k-points): from 13 s (4 steps) to 40 s (6 steps) on 16 vCPUs, summing to 1.9 min.", "B3LYP relaxation in a fixed cell for the elastic constants, 4 runs (10 atoms, 243 k-points): from 64 s (5 steps) to 3.8 min (7 steps) on 16 vCPUs (Intel Xeon), summing to 9.9 min.", "r²SCAN single point for the elastic constants, 8 runs (10 atoms): from 3 s to 7 s (both of those: 300 k-points) on 4 vCPUs, summing to 37 s.", "r²SCAN single point for the elastic constants, 2 runs (10 atoms, 2,166 k-points): 4 to 10 s each on 4 vCPUs.", "r²SCAN single point for the elastic constants, 2 runs (10 atoms, 2,166 k-points): 6 to 14 s each on 16 vCPUs.", "B3LYP single point for the elastic constants, 4 runs (10 atoms, 300 k-points): 12 to 61 s each on 16 vCPUs, summing to 2.3 min.", "Together these used 3.9 vCPU-hours."]}}